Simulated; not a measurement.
{"formula": "CdS2", "space_group": "Pa-3", "property": "electronic permittivity and Born charges", "method": {"name": "HSE06 perturbation theory, with the ions held, on the structure from r²SCAN", "program": "dft", "known_error": "In our tests of HSE06 on 19 crystals without moments, the electronic permittivity was typically 2% from the measured one, and at worst 35% too low."}, "notes": ["The indices and the reflectance, at normal incidence, hold well below the gap and above the vibrations, and the polarisability is by Clausius and Mossotti's relation.", "Tensors have x along a and y in the plane of a and b, and a Born tensor is that of the atom at its site's listed position, with a row for each direction of the field.", "The structure's stability wasn't tested in HSE06.", "The remaining notes are on the crystal's structure and ground state.", "The gap in r²SCAN is typically 20 to 30% too narrow, by our tests."], "values": {"electronic_permittivity": 6.14, "refractive_index": 2.48, "principal_refractive_indices": [2.478, 2.478, 2.478], "birefringence": 0.0, "reflectance_below_the_gap": 0.181, "electronic_polarisability_Å3_per_formula_unit": 9.63, "electronic_permittivity_tensor": [[6.14, 0, 0], [0, 6.14, 0], [0, 0, 6.14]], "born_charges_e": [{"site": "Cd", "mean": 2.75, "tensor": [[2.75, 0.14, -0.18], [-0.18, 2.75, 0.14], [0.14, -0.18, 2.75]]}, {"site": "S", "mean": -1.37, "tensor": [[-1.37, 0.24, 0.25], [0.25, -1.37, 0.24], [0.24, 0.25, -1.37]]}]}, "structure": {"cell": {"a": 6.346}, "sites": [["Cd", "4a", 0, 0, 0], ["S", "8c", 0.4054, 0.4054, 0.4054]], "relaxed_in": "r²SCAN", "starting_structure": "a calculated one from the Materials Project"}, "ground_state": {"method": "r²SCAN", "program": "dft", "energy_above_hull_meV_per_atom": 51, "magnetic_order": "none"}, "run_times": {"this_property": ["HSE06 single point (12 atoms, 3×3×3 k-mesh): 12 s on 16 vCPUs (Intel Xeon).", "HSE06 DFPT permittivity and Born charges with their ground state (12 atoms, 3×3×3 k-mesh, further k-points of its own for the field's response): 86 s on 16 vCPUs (Intel Xeon).", "Together these used 26 vCPU-minutes."]}}